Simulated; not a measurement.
{"formula": "Ca2Pd2As", "space_group": "Immm", "property": "optical response and colour of a metal", "method": {"name": "r²SCAN", "program": "dft", "known_error": "In our tests on 21 metals, its reflectance near 633 nm missed the measured one by 4 percentage points in the median, but by 19 to 28 in copper, TiN and AuAl₂, and in an earlier test by 38 in VN."}, "notes": ["The spectrum is that of independent particles, without local fields or spin–orbit coupling. The free electrons' damping isn't calculated, but taken as 0.1 eV. The transitions between bands are smeared by 0.1 eV, and their lifetimes, which would smooth peaks and dips, are left out.", "A reflectance is a flat surface's at normal incidence, and the colour is that of its mirror reflection in daylight. They and ε are means over polarisations. The film is free-standing and has that mean ε, and the sunlight is AM1.5G. The sphere is far smaller than the wavelength, and a value for a range is a mean over photon energy. The dip is the lowest clear local minimum from 390 to 750 nm, and its place is only rough.", "The lowest plasmon is taken as the first energy at which ε₁ rises through zero with an ε₂ under 2, or under 5 if that zero is sharp. The strongest peak of energy loss can lie far higher. Over 8 eV ε₁ often grazes zero, so the plasmon can be many eV wide, and another zero could have counted. Its energy hasn't been tested against measurement."], "structure": {"cell": {"a": 4.402, "b": 5.537, "c": 8.557}, "sites": [["Ca", "4i", 0, 0, 0.3042], ["Pd", "4g", 0, 0.2542, 0], ["As", "2b", 0, 0.5, 0.5]], "relaxed_in": "r²SCAN", "starting_structure": "a calculated one from the Alexandria database"}, "values": {"unscreened_plasma_energy_of_free_electrons_eV": 3.67, "least_unscreened_plasma_energy_over_polarisations_eV": 0.4, "polarisation_of_plasmon_and_onset": "along a", "lowest_plasmon_eV": 11.22, "interband_onset_eV": 0.32, "reflectance_percent": {"450 nm": 41, "550 nm": 51, "633 nm": 52, "650 nm": 51}, "permittivity_at_633_nm": {"ε1": 6.5, "ε2": 21}, "dip_in_reflectance": {"wavelength_nm": 400, "reflectance_percent": 37}, "interband_ε2": {"0.5 eV": 2.7, "0.75 eV": 6.4, "1 eV": 9.9, "1.25 eV": 12, "1.5 eV": 8.4, "2 eV": 20, "3 eV": 7.8, "5 eV": 6.2}, "colour_CIELAB": {"L*": 76, "a*": -2, "b*": 9, "C*": 10}, "sunlight_absorbed_by_an_opaque_piece_percent": 51, "daylight_through_a_10_nm_film_percent": 26, "width_of_hyperbolic_range_eV": 1.15, "absorption_of_a_small_sphere_in_water_um2_per_um3": {"400 to 700 nm": 18, "700 to 1350 nm": 5.6}, "mean_interband_ε2_from_800_to_2500_nm": 8.6}, "ground_state": {"method": "r²SCAN", "program": "dft", "energy_above_hull_meV_per_atom": 80, "magnetic_order": "none"}, "notes_on_the_results": {"notes": ["The free electrons' plasma energy is 3.67 eV (6.0 along a, 2.1 along b and 0.4 along c). The plasmon is given for light polarised along a, where the crystal conducts best. That polarisation's ε₁ first rises through zero at 1.61 eV, but with an ε₂ of 6.6 that is too damped to count as a plasmon. The lowest zero that is sharp, or has little loss, is the plasmon at 11.22 eV.", "Up to 8 eV, the mean ε₂ of the transitions between bands has local peaks of 12 at 1.2 eV and 21 at 2.0 eV. For light polarised along a, the ε₂ of the transitions between bands first reaches 1 at 0.32 eV. A clear window, in which it stays under 1 just above the plasmon, is looked for only where the plasmon lies under 5 eV.", "At 633 nm, depending on the polarisation, it reflects 51% along a, 48% along b and 57% along c, a contrast of 9 points.", "Between 0.5 and 5 eV, a small sphere of it in water absorbs with its most prominent peak at 1.51 eV, where its cross-section for each volume is 12 μm² per μm³ and ε is −3.7 + 6.0i for the polarisation that absorbs most. By 5 eV that cross-section has risen further, to 73. The sphere's plasmon needs ε₁ near −3.5 and a small ε₂.", "From 0.3 eV, the lowest energy that is looked at, to 1.45 eV the crystal is hyperbolic: ε₁ is negative for one polarisation and positive for another, and in both larger in size than ε₂. The loss matters least at 0.44 eV, where ε is −152 + 44i along a, −0.01 + 5.6i along b and 17 + 0.60i along c. Its upper end is set by the negative ε₁, and just beyond it ε is −5.9 + 5.9i along a."]}, "run_times": {"this_property": ["r²SCAN single point with independent-particle optics (5 atoms, 576 k-points, 288-point k-mesh for the optics, 87 bands, k·p interpolation between the k-points): 57 s on 4 vCPUs (AMD EPYC)."]}}